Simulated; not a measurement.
{"formula": "AuSn3P", "space_group": "P2_1/m", "property": "Mössbauer parameters", "of": {"nucleus": "119Sn"}, "method": {"name": "r²SCAN+rVV10", "program": "dft", "known_error": "In our tests its isomer shifts missed 27 measured ones by 0.12 mm/s on average, and its splittings were typically a quarter off, and too large for tin(II)."}, "notes": ["The parameters are for atoms at rest. Velocities are for the γ ray of 23.87 keV. The splitting has the sign of eQVzz, for the excited level's tabulated quadrupole moment Q of −132 mb (Stone, IAEA, INDC(NDS)-0833, 2021). A site's number counts its element's sites in the structure's order.", "The isomer shift is against CaSnO₃ or SnO₂, from the density at the nucleus by a straight line that is fitted to the measured shifts of 27 sites. How well it ranks similar crystals hasn't been tested.", "Spin–orbit coupling is left out, which can move the gradients at and beside Au and Sn. In our tests it moved some heavy elements' by next to nothing, and Bi's in Bi₂Se₃ by over half.", "Where the asymmetry is near 1, the signs and Vzz's axis say little."], "values": {"sites": {"Sn1": {"isomer_shift_mm_per_s": 2.52, "quadrupole_splitting_mm_per_s": -0.53, "Vzz_1e21_V_per_m2": 6.01, "asymmetry": 0.58, "Vzz_axis": "at 58° to its shortest bond (to P)"}, "Sn2": {"isomer_shift_mm_per_s": 2.7, "quadrupole_splitting_mm_per_s": 0.29, "Vzz_1e21_V_per_m2": 3.07, "asymmetry": 0.97}, "Sn3": {"isomer_shift_mm_per_s": 2.38, "quadrupole_splitting_mm_per_s": -0.56, "Vzz_1e21_V_per_m2": 6.67, "asymmetry": 0.32, "Vzz_axis": "along b"}}, "mean_isomer_shift_mm_per_s": 2.53}, "structure": {"cell": {"a": 7.587, "b": 4.012, "c": 8.828, "beta": 111.71}, "sites": [["Au", "2e", 0.0735, 0.25, 0.3151], ["Sn", "2e", 0.1716, 0.25, 0.6765], ["Sn", "2e", 0.2201, 0.25, 0.0539], ["Sn", "2e", 0.6501, 0.25, 0.5957], ["P", "2e", 0.5413, 0.25, 0.838]], "relaxed_in": "r²SCAN+rVV10", "starting_structure": "a calculated one from the Alexandria database"}, "ground_state": {"method": "r²SCAN+rVV10", "program": "dft", "energy_above_hull_meV_per_atom": 92, "magnetic_order": "none"}, "notes_on_the_results": {"notes": ["At Sn2 the asymmetry is so near 1 that the quadrupole splitting and Vzz have no sign.", "By Löwdin's projections, Sn1's valence shell holds 1.66 s and 2.43 p electrons, of which the p orbital along the axis of Vzz holds 0.78 electrons, and the two across it 0.82 each on average; Sn2's valence shell holds 1.65 s and 2.24 p electrons, of which the p orbital along the axis of Vzz holds 0.67 electrons, and the two across it 0.79 each on average; Sn3's valence shell holds 1.57 s and 2.45 p electrons, of which the p orbital along the axis of Vzz holds 0.81 electrons, and the two across it 0.82 each on average. These counts move charge from anions to cations, so they compare only between sites with like neighbours, and to about 0.03 electron. In our tests an imbalance of under 0.2 electron followed the gradient poorly. In a few test crystals an s electron was worth about +3.6 mm/s of shift, and a p electron −0.4."]}, "run_times": {"this_property": ["r²SCAN+rVV10 single point with electric field gradients, 2 runs (10 atoms): 22 s (756 k-points) and 33 s (1,620 k-points) on 16 vCPUs (AMD EPYC).", "r²SCAN+rVV10 single point (10 atoms, 360 k-points): 17 s on 16 vCPUs (AMD EPYC).", "Together these used 19 vCPU-minutes."]}}